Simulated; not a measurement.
{"formula": "C6H6AgNO3S", "space_group": "P2_1/c", "property": "spin–orbit splittings at the band edges", "method": {"name": "r²SCAN with spin–orbit coupling", "program": "dft", "known_error": "In our tests on 11 semiconductors with no atom heavier than tellurium, r²SCAN's split-off energies were typically 5% under the measured ones (in Carrier and Wei, arXiv:cond-mat/0403409), while its gaps are usually too narrow, and its spin splittings have had only one test against measurement (Sakano et al., arXiv:1205.3005)."}, "notes": ["The bands, and so the gap, were made self-consistent with spin–orbit coupling, with no atom moved.", "The crystal has an inversion, which with time reversal keeps every level twofold, so no band's spins are split.", "Coordinates of k are in the reciprocal axes of the conventional cell.", "The remaining notes are on the crystal's structure and ground state.", "r²SCAN+rVV10 puts Cu's and Ag's filled d levels too high, so such a compound's gap is typically 0.6 to 1.1 eV too narrow, and can close."], "structure": {"cell": {"a": 9.104, "b": 8.778, "c": 9.383, "beta": 100.9}, "sites": [["Ag", "4e", 0.0398, 0.2173, 0.1153], ["C", "4e", 0.3257, 0.093, 0.6258], ["C", "4e", 0.3716, 0.615, 0.7571], ["C", "4e", 0.3812, 0.0334, 0.7633], ["C", "4e", 0.4224, 0.1648, 0.5476], ["C", "4e", 0.4265, 0.676, 0.8941], ["C", "4e", 0.4674, 0.5433, 0.6793], ["O", "4e", 0.1067, 0.5046, 0.7608], ["O", "4e", 0.1247, 0.7263, 0.2069], ["O", "4e", 0.1652, 0.5822, 0.5285], ["N", "4e", 0.1712, 0.0803, 0.5673], ["H", "4e", 0.127, -0.0101, 0.613], ["H", "4e", 0.1519, 0.0657, 0.4573], ["H", "4e", 0.3053, 0.522, 0.3231], ["H", "4e", 0.3513, 0.7319, 0.9546], ["H", "4e", 0.3789, 0.2103, 0.4403], ["H", "4e", 0.4221, 0.4945, 0.5744], ["S", "4e", 0.1792, 0.6202, 0.6827]], "relaxed_in": "r²SCAN+rVV10", "starting_structure": "a measured one from the Crystallography Open Database"}, "values": {"r²SCAN_gap_without_the_coupling_eV": 3.36, "r²SCAN_gap_with_the_coupling_eV": 3.34, "valence_top_at": "Γ", "conduction_bottom_at": "zone-boundary point k = (0.5, 0, 0)", "valence_spin_splitting_meV": 0, "valence_spin_splitting_coefficient_α_eV_Å": 0, "conduction_spin_splitting_meV": 0, "conduction_spin_splitting_coefficient_α_eV_Å": 0}, "ground_state": {"method": "r²SCAN+rVV10", "program": "dft", "energy_above_hull_meV_per_atom": 235, "magnetic_order": "none"}, "notes_on_the_results": {"notes": ["Without the coupling, neither edge is a threefold level that lies clear of the other bands, so no split-off energy is given."]}, "run_times": {"this_property": ["r²SCAN single point, 2 runs (72 atoms): 11 s (18 k-points) and 20 s (60 k-points) on 16 vCPUs (AMD EPYC).", "r²SCAN single point with band energies, 4 runs (72 atoms, 18 k-points): from 20 s (bands at 23 k-points) to 28 s (bands at 47 k-points) on 16 vCPUs (AMD EPYC), summing to 95 s.", "r²SCAN+SOC single point with band energies (72 atoms, 18 k-points, with a search for the band edges over many further k-points): 44 s on 16 vCPUs (AMD EPYC).", "Together these used 45 vCPU-minutes."]}}